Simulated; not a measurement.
{"formula": "TlAgSe", "space_group": "Pnma", "property": "relaxed structure and formation energy", "method": {"name": "r²SCAN", "program": "our DFT code", "known_error": "On compounds other than oxides and halides in our tests, it missed measured formation enthalpies by 0.06 eV per atom and volumes by 1.6% on average. Its competing phases and elements may have used any of our builds. Put on one zero, their energies agreed within 0.13 meV per atom in nine of ten, but about one magnetic run in fifty ended in another state."}, "notes": ["A learned potential took the relaxation's first steps, and DFT finished it. No distortion of lower symmetry was looked for, except any that an order of spins or orbitals brings, so the crystal may be unstable against one.", "The values with spin–orbit coupling rest on a further run, with no atom moved. All the others leave it out. In our tests on six compounds, our DFT code and VASP differed by 0.01 eV per atom on average in the coupling's effect on the formation energy.", "The hull is built from a list of measured and predicted phases of these elements, in the same method. Most of those were relaxed by a learned potential and then loosely by DFT, which in a few left the potential's cell as it was.", "In our tests the cohesive energies of 22 transition metals missed by 0.4 eV per atom on average, and a compound carries its elements' errors in proportion.", "Without spin–orbit coupling, which lowers free atoms of Tl, Pb, Bi and Po, the cohesive energy is too high.", "The formation energy is relative to hcp Tl, fcc Ag and trigonal Se.", "r²SCAN puts Cu's and Ag's filled d levels too high, so such a compound's gap is typically 0.6 to 1.1 eV too narrow, and can close.", "With spin–orbit coupling a gap in r²SCAN is usually too narrow, so it needn't be nearer the real one than the gap without."], "structure": {"cell": {"a": 8.419, "b": 4.67, "c": 7.559}, "sites": [["Tl", "4c", 0.0035, 0.25, 0.181], ["Ag", "4c", 0.3268, 0.25, 0.9155], ["Se", "4c", 0.1812, 0.25, 0.6016]], "relaxed_in": "r²SCAN", "before_relaxation": {"source": "a calculated one from the Materials Project", "space_group": "Pnma", "cell": {"a": 8.433, "b": 4.663, "c": 7.572}, "sites": [["Tl", "4c", 0.0048, 0.25, 0.1811], ["Ag", "4c", 0.3257, 0.25, 0.9135], ["Se", "4c", 0.181, 0.25, 0.6002]]}}, "values": {"formation_energy_eV_per_atom": -0.314, "energy_above_hull_meV_per_atom": 0, "cohesive_energy_eV_per_atom": 2.81, "band_gap_eV": 0.91, "gap_is_direct": false, "least_direct_gap_eV": 0.92, "density_g_per_cm3": 8.74, "volume_Å3_per_atom": 24.76, "magnetic_order": "none", "formation_energy_with_spin_orbit_eV_per_atom": -0.271, "band_gap_with_spin_orbit_eV": 0.75, "least_direct_gap_with_spin_orbit_eV": 0.79, "dimensions_of_bonding": 3, "is_polar": false, "nearest_neighbours_Å": {"Ag–Se": 2.67, "Tl–Se": 3.25}, "neighbours": {"Tl": "6 Se at 3.25 to 3.59 Å, 6 Ag at 3.26 to 3.70 Å and 2 Tl at 3.60 Å", "Ag": "4 Se (1 at 2.67, 2 at 2.73 and 1 at 2.99 Å) and 6 Tl at 3.26 to 3.70 Å", "Se": "4 Ag (1 at 2.67, 2 at 2.73 and 1 at 2.99 Å) and 6 Tl at 3.25 to 3.59 Å"}, "shortest_distances_of_other_pairs_Å": {"Ag–Ag": 3.95}, "lowest_mixture_of_other_formulas": [{"formula": "Tl2Ag4Se3", "space_group": "C2/m", "share_of_atoms": 0.75, "formation_energy_eV_per_atom": -0.256, "structure_is_by_analogy": true}, {"formula": "Tl2Se", "space_group": "P3", "share_of_atoms": 0.25, "formation_energy_eV_per_atom": -0.45, "structure_is_by_analogy": true}], "energy_above_that_mixture_meV_per_atom": -9}, "measured": ["Measured: density 8.93 g/cm³ (TiNiSi type, X-ray diffraction).", "Measured: formation enthalpy -74.3 kJ/mol (298 K, EMF).", "Measured: formation enthalpy -74.3 kJ/mol, or -0.2567 eV/atom (298 K, EMF).", "Measured: volume 25.11 Å³/atom (diffraction)."], "notes_on_the_results": {"notes": ["Through its 6 Se, Tl shares faces with 2 Tl and 3 Ag, edges with 6 Tl and 3 Ag, and corners with 12 Tl (Tl–Se–Tl 118 to 137°) and 9 Ag. Through its 4 Se, Ag shares faces with 3 Tl, edges with 3 Tl and 2 Ag, and corners with 9 Tl and 8 Ag (Ag–Se–Ag 118 to 120°).", "Another structure of this formula, one from OQMD in space group P4/nmm, lies 1 meV per atom below the crystal, which counts as a tie, and its volume is about 5% larger.", "The relaxed crystal is itself among the listed phases, one from the Materials Project, and the Materials Project or the COD lists a sample in its space group.", "No moments survive from a start with parallel spins.", "The band gap is indirect, from a point near k = (0.22, 0, 0) to the zone-boundary point k = (0, 0.5, 0.5). The least direct gap lies at a point near k = (0.22, 0, 0). Here k is in the reciprocal axes of the conventional cell."]}, "run_times": {"relaxation_and_ground_state": ["The learned potential PET-MAD, first guess at the structure, which DFT may not use (12 atoms): 9 s on 4 vCPUs (AMD EPYC).", "Our DFT code, r²SCAN single point, 3 runs (12 atoms): from 15 s (54 k-points) to 25 s (144 k-points) on 4 vCPUs (AMD EPYC), summing to 59 s.", "Our DFT code, r²SCAN relaxation, 2 runs (12 atoms): 20 s (60 k-points, 3 steps) and 26 s (45 k-points, 6 steps) on 4 vCPUs (AMD EPYC).", "Our DFT code, r²SCAN single point with band energies (12 atoms, 90 k-points, bands at 112 k-points): 13 s on 16 vCPUs (AMD EPYC).", "Our DFT code, r²SCAN single point with band energies (12 atoms, 90 k-points, bands at 28 k-points): 25 s on 4 vCPUs (AMD EPYC).", "Our DFT code, r²SCAN+SOC single point with band energies, 2 runs (12 atoms, 54 k-points): 17 s (bands at 13 k-points) and 19 s (with a search for the band edges over many further k-points) on 16 vCPUs (AMD EPYC).", "Together these used 22 vCPU-minutes."]}}